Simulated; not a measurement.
{"property": "capture of carriers at a defect's level", "host": "4H-SiC", "formula": "SiC", "space_group": "P6_3mc", "defect": "Hg on a site of Si", "symbol": "Hg_Si", "level": "(-1/-2)", "lies_on": "the hexagonal site of Si", "series": ["Capture at the levels of Hg_Si in 4H-SiC", "Capture at the (-1/-2) level of Hg_Si in 4H-SiC, alone and with a neighbouring defect", "Capture at the (-1/-2) level of defects on a site of Si in 4H-SiC", "Capture at the (-1/-2) level of Hg on a group-IV site, in several hosts"], "method": "Every value is calculated by DFT, and not measured, in our plane-wave PAW DFT code. Each is under its method's name: the screened hybrid HSE06; DD-r²SCAN, which is r²SCAN with a share of 1/ε∞ = 0.151 of unscreened exact exchange; the middle-range hybrid HISS; or plain r²SCAN, whose gap is too narrow. The cell has 160 sites, on r²SCAN's lattice, with a shifted 2×2×2 k-mesh and smooth cutoffs centred on 390 eV (HSE06, DD-r²SCAN, HISS and r²SCAN). Each charge's start came from a search of many sites, shapes and spins in r²SCAN and HSE06. HSE06 relaxed those starts. To find two states that a downhill path joins, one charge's structure is then given the other charge and relaxed. Each method relaxed both states at those spins, and followed each along the line through the minima, with closed shells kept unpolarised. Lower electronic states were searched for at both minima's structures, and not at the other points. The points take a looser SCF tolerance than the default, which moved a test's energy by under 0.2 meV. Where the carrier leaves its orbital on the defect, the difference of the two curves is extended as a straight line. Levels have Kumagai and Oba's correction (Phys. Rev. B 89, 195205), and count from that method's own band edges. The ions beyond the cell are added, as a second vibration that a point charge displaces, to the relaxation energies, Huang–Rhys factors, light, barriers and cross-sections. Cross-sections follow Alkauskas, Yan and Van de Walle (Phys. Rev. B 90, 075202), on each method's anharmonic curves. All take HSE06's electron–phonon coupling with the bands within 26 meV of the edge, uncorrected for the cell's charge, and a point charge's Sommerfeld factor at HSE06's harmonic mean mass. That analysis is by our own code. There is no spin–orbit coupling, dispersion term, vibrational entropy or narrowing of the gap by vibrations.", "lab_check": {"result": "This kind missed most of the marks that were set before it was compared with measurements. Only its levels passed. The figures are HSE06's, mostly for Si, Ge and GaN, and no gate oxide or silicon nitride was checked.", "levels": "Passed in HSE06 and DD-r²SCAN, and missed in the other two. 55 of 57 were found, and missed by 0.13 eV on average (10% of the gap), and by up to 0.67. DD-r²SCAN's missed by 0.13, HISS's by 0.18 and r²SCAN's by 0.28. Differences within a host missed by 0.14 eV, which is 90% of their mean size, though those over 0.2 eV had the right sign in 93% of pairs. The only three in oxides (Ga₂O₃ and ZnO) were all about 0.4 eV too shallow (34 to 71% of their depth). HSE06's gaps of GaN and AlN are 8% too narrow, and the other hybrids' 5 to 16% too wide. Oxides' gaps may be further off.", "relaxation_energies": "Missed. 20 were too large by 0.17 eV on average (53% of the measured mean), as an offset and not a factor, and the other hybrids' were larger still. In GaN about 0.07 eV of that comes from how the measured ones are defined. Changes within a host were good to 28%, and those over 0.1 eV had the right sign in 96% of pairs. Ten phonon energies were 37% too low, largely as they leave out the ions beyond the cell.", "light": "Missed. All 16 energies were too low, by 0.45 eV on average (17%; DD-r²SCAN's missed by 12% and HISS's by 11%) and by up to 1.3 in ZnO, though changes over 0.2 eV within a host all had the right sign. Ten widths in GaN were within 11% on average, but their order was unreliable.", "cross_sections": "Missed badly. 30 of 44 got a value. The 16 that release under three times their relaxation energy were off by a median factor of 10, and by up to 10⁵. The other 14 were off by a median factor of about 6,000, and by up to 10¹⁰ or more, nearly all too low, as were all 7 at attractive centres.", "barriers": "Missed. The cross-sections' own had a value for only 11, which missed by 0.02 eV on average, or as much as their size. Of the 16 classical barriers on the curves, 8 were under 0.1 eV, and the rest were 0.12 to 2.3 eV. So a high barrier or a small cross-section here doesn't show that the real capture is slow."}, "known_error": "A random sample, of 69 levels of 25 defects, was repeated in HSE06 in a cell about twice as large, at one k-point. In gaps over 2 eV the levels moved by 0.3% of the gap on average, the relaxation energies by 1.5% of their mean and the barriers by 5% of theirs. In narrower gaps those were 1.3%, 7% and 27%, the last mostly in a few cases. Cross-sections typically moved under twofold, but at worst by over 10⁵ (in Ge). By the later, fuller set of those repeats, about one in nine distances between the minima, and one in seven Huang–Rhys factors, moved by 10% or more. Searching 26 crossings in all coordinates changed their barriers by about 20% of their mean, and lowered 5 by over 0.1 eV. In a small cell, VASP's HSE06 repeated 172 sums of the two relaxation energies to 0.3% of their mean in the wider gaps, and to 0.5% in the narrower. In one more it ended in another electronic state, and was 55% higher. A barrier that rests on an extended curve is rough. Searching 47 defects again, with three times the random moves, found a state that was over 0.1 eV lower at 5 of their 154 stable charges (3%), all in oxides.", "definitions": "Q is the mass-weighted distance along the straight line from the higher charge's minimum (x = 0) to the lower's (x = 1). A charge's relaxation energy is its energy at the other's structure above its own minimum. Its phonon energy is from the cell's curvature along Q about that minimum, and its Huang–Rhys factor counts the phonons in its relaxation. A barrier on the curves is the least classical energy at which the two states meet, with the carrier at its band's edge. Tunnelling or a crossing off the line can make a real activation energy far lower, and a repulsive centre's field adds to it. Marcus's is (released − λ)²/4λ, for the mean relaxation energy λ, where the two are within twofold. A capture is inverted if it releases more than the final charge's relaxation energy. Light's energies are vertical ones, between the level and that band's edge. They're given where they lie in the gap and both charges keep the carrier on the defect, and don't show that it glows. A width is at half height, for a Gaussian. It takes one vibration along the line for all those in the cell, and so is narrower than they would give wherever soft and stiff ones both take part. A cross-section is for direct capture by many phonons alone, into one final structure, and is the coefficient over √(3kT/m), with the density-of-states mass. It leaves out capture through excited or hydrogen-like states, other vibrations, Auger capture and light, so a real one can be far larger. The carrier is taken to be in its band, though many oxides trap holes by themselves. A host's atom between the sites, with an empty site beside it, has sometimes just swung aside by about 1 Å, with its bonds whole. A small v is a vacancy.", "band_gap_eV": {"HSE06": 3.14, "DD-r²SCAN": 3.5, "HISS": 3.68, "r²SCAN": 2.61}, "level_above_valence_band_eV": {"HSE06": 1.54, "DD-r²SCAN": 1.72, "HISS": 1.81, "r²SCAN": 1.28}, "distance_between_the_minima_u½Å": {"HSE06": 0.96, "DD-r²SCAN": 1.02, "HISS": 1.18, "r²SCAN": 0.83}, "longest_move_of_an_atom_Å": {"HSE06": 0.05, "DD-r²SCAN": 0.06, "HISS": 0.07, "r²SCAN": 0.04}, "part_of_each_relaxation_energy_from_ions_beyond_the_cell_eV": 0.09, "states": [{"charge": -1, "net_spin_μB": 1, "structure_in_HSE06": "One Hg lies on a 4-fold site of Si, with 4 C at 2.15 to 2.24 Å.", "relaxation_energy_eV": {"HSE06": 0.28, "DD-r²SCAN": 0.29, "HISS": 0.33, "r²SCAN": 0.23}, "phonon_energy_meV": {"HSE06": 41, "DD-r²SCAN": 40, "HISS": 38, "r²SCAN": 43}, "Huang_Rhys_factor": {"HSE06": 5.3, "DD-r²SCAN": 5.8, "HISS": 7.2, "r²SCAN": 4.0}}, {"charge": -2, "net_spin_μB": 0, "structure_in_HSE06": "One Hg lies on a 4-fold site of Si, with 4 C at 2.17 to 2.18 Å.", "relaxation_energy_eV": {"HSE06": 0.3, "DD-r²SCAN": 0.32, "HISS": 0.36, "r²SCAN": 0.26}, "phonon_energy_meV": {"HSE06": 44, "DD-r²SCAN": 44, "HISS": 41, "r²SCAN": 47}, "Huang_Rhys_factor": {"HSE06": 5.5, "DD-r²SCAN": 6.0, "HISS": 7.3, "r²SCAN": 4.5}}], "electron_capture": {"reaction": "Hg_Si(-1) + e⁻ → Hg_Si(-2)", "centre": "repulsive", "energy_released_eV": {"HSE06": 1.6, "DD-r²SCAN": 1.78, "HISS": 1.87, "r²SCAN": 1.32}, "Marcus's_barrier_eV": {"HSE06": 1.47, "DD-r²SCAN": 1.78, "HISS": 1.66, "r²SCAN": 1.17}, "emitted_light_eV": {"HSE06": 1.29, "DD-r²SCAN": 1.46, "HISS": 1.51, "r²SCAN": 1.06}, "its_width_at_0_K_eV": {"HSE06": 0.33, "DD-r²SCAN": 0.34, "HISS": 0.35, "r²SCAN": 0.33}, "absorbed_light_that_frees_the_carrier_eV": {"HSE06": 1.87, "DD-r²SCAN": 2.07, "HISS": 2.2, "r²SCAN": 1.56}, "doubts_on_the_cross_section": "In HSE06 the capture releases over three times its relaxation energy, where one vibration gives far too little, and other routes usually take over.", "direct_multiphonon_cross_section_at_300_K_cm²": {"HSE06": "under 1e-24", "DD-r²SCAN": "under 1e-24", "HISS": "under 1e-24", "r²SCAN": 1.3e-23}, "in_HSE06": {"coupling_eV_per_u½Å": 0.0093, "coupling_taken_at": "Hg_Si(-2)", "Sommerfeld_factor_at_300_K": 0.014}}, "hole_capture": {"reaction": "Hg_Si(-2) + h⁺ → Hg_Si(-1)", "centre": "attractive", "energy_released_eV": {"HSE06": 1.54, "DD-r²SCAN": 1.72, "HISS": 1.81, "r²SCAN": 1.28}, "barrier_rests_on_an_extended_curve_in": "HSE06, DD-r²SCAN, HISS and r²SCAN", "Marcus's_barrier_eV": {"HSE06": 1.36, "DD-r²SCAN": 1.65, "HISS": 1.54, "r²SCAN": 1.08}, "emitted_light_eV": {"HSE06": 1.27, "DD-r²SCAN": 1.43, "HISS": 1.48, "r²SCAN": 1.05}, "its_width_at_0_K_eV": {"HSE06": 0.31, "DD-r²SCAN": 0.32, "HISS": 0.33, "r²SCAN": 0.28}, "absorbed_light_that_frees_the_carrier_eV": {"HSE06": 1.85, "DD-r²SCAN": 2.04, "HISS": 2.17, "r²SCAN": 1.55}, "doubts_on_the_cross_section": "In HSE06 the capture releases over three times its relaxation energy, where one vibration gives far too little, and other routes usually take over. An attractive centre often captures much faster through its hydrogen-like states.", "direct_multiphonon_cross_section_at_300_K_cm²": {"HSE06": 1.3e-20, "DD-r²SCAN": 6.4e-22, "HISS": 4.8e-22, "r²SCAN": 2.1e-19}, "its_range_among_the_hybrids_in_decades": 1.4, "in_HSE06": {"coupling_eV_per_u½Å": 0.044, "coupling_taken_at": "Hg_Si(-1)", "Sommerfeld_factor_at_300_K": 27.0, "coefficient_at_300_K_cm³_per_s": 1.1e-13, "cross_section_cm²": {"150 K": 1.1e-20, "450 K": 2.6e-20}, "its_activation_energy_near_300_K_eV": 0.03}}, "agreement_between_methods": {"the_level_lies": {"in the gap's lower half": "HSE06, DD-r²SCAN, HISS and r²SCAN"}, "the_lower_barrier_on_the_curves_is": {"the electron's": "HSE06, DD-r²SCAN, HISS and r²SCAN"}, "the_electron's_capture_is": {"inverted": "HSE06, DD-r²SCAN, HISS and r²SCAN"}, "the_hole's_capture_is": {"inverted": "HSE06, DD-r²SCAN, HISS and r²SCAN"}, "range_of_λ_among_the_hybrids_as_percent_of_its_mean": 18}, "atoms_in_HSE06": {"orbital_that_takes_the_carrier": "By Löwdin's projections at x = 0.5 and one k-point, which can make like atoms differ, it has 42% on C4 (mostly p), 10% on Hg1 (mostly d), 8% on C2 (mostly p) and 5% on C1 (mostly p), and 5% on the half of the atoms that is furthest from the defect.", "bonds_and_near_distances_that_change_most_Å_from_-1_to_-2": ["C4–Hg1 2.237 → 2.168", "Si3–C4 1.846 → 1.805", "Si4–C4 1.845 → 1.806", "Si5–C4 1.847 → 1.810", "Si1–C2 1.834 → 1.805", "C1–Si2 1.832 → 1.807"], "columns": "atom | place at x = 0, in Å from the defect's middle | move to x = 1, in Å | moments at x = 0 and 1, in μB | Bader charges likewise", "nearest_atoms": ["Hg1 | 0.00 0.00 0.00 | 0.00 0.05 -0.02 | 0.15 0.00 | 0.40 0.36", "C1 | -1.77 -0.94 -0.76 | 0.00 -0.03 0.01 | 0.04 0.00 | -2.53 -2.60", "C2 | 1.78 -0.94 -0.76 | -0.01 -0.02 0.01 | 0.05 0.00 | -2.52 -2.60", "C3 | 0.00 0.07 2.15 | 0.00 -0.02 0.01 | 0.02 0.00 | -2.54 -2.59", "C4 | 0.01 2.10 -0.76 | 0.00 -0.01 0.01 | 0.35 0.00 | -2.28 -2.60", "Si1 | 1.57 -2.61 -0.03 | 0.00 0.00 0.00 | 0.02 0.00 | 2.86 2.87", "Si2 | -1.57 -2.62 -0.03 | 0.00 0.00 0.00 | 0.02 0.00 | 2.86 2.87", "Si3 | -1.56 2.74 -0.01 | 0.04 0.00 -0.02 | 0.03 0.00 | 2.86 2.87", "Si4 | 1.57 2.74 -0.01 | -0.04 0.00 -0.02 | 0.03 0.00 | 2.86 2.87", "Si5 | 0.01 1.84 -2.59 | 0.00 0.02 0.04 | 0.03 0.00 | 2.88 2.88", "C5 | -1.54 4.51 -0.65 | -0.01 0.01 0.00 | 0.04 0.00 | -2.85 -2.88"]}, "curves_in_HSE06": {"columns": "x | Q in u½Å | the cell's energy in eV above its own minimum, of Hg_Si(-1) | of Hg_Si(-2). Brackets mark a point that the curve leaves out, as one charge's electrons are changing their state there or before it, and a dash one that wasn't obtained.", "points": ["-3.85 | -3.71 | 2.590 | 4.407", "-2.79 | -2.69 | 1.391 | 2.788", "-1.80 | -1.74 | 0.593 | 1.573", "-0.86 | -0.83 | 0.137 | 0.712", "0.00 | 0.00 | 0.000 | 0.212", "0.25 | 0.24 | 0.012 | 0.120", "0.50 | 0.48 | 0.047 | 0.054", "0.75 | 0.72 | 0.107 | 0.014", "1.00 | 0.96 | 0.189 | 0.000", "1.80 | 1.74 | (0.444) | 0.145", "2.62 | 2.53 | – | 0.610", "3.44 | 3.31 | – | 1.411", "4.27 | 4.11 | – | 2.613"]}, "host_crystal": {"primitive_cell_Å": ["3.0779 0.0000 0.0000", "-1.5390 2.6655 0.0000", "0.0000 0.0000 10.0772"], "supercell_matrix": [[0, 4, 0], [2, -1, -1], [-5, -2, 0]], "nearest_image_Å": 12.3, "means_over_directions_in_r²SCAN": {"optical_permittivity": 6.64, "static_permittivity": 10.0, "mean_longitudinal_optical_phonon_meV": 121}, "masses_of_one_band_and_valley_in_HSE06": {"electron": {"density_of_states": 0.35, "harmonic_mean": 0.34}, "hole": {"density_of_states": 1.6, "harmonic_mean": 0.68}}}, "run_times": ["HSE06 relaxation and search for lower electronic states in our DFT code, 3 runs (160 atoms): 18 to 31 s each on one H200.", "HSE06 in our DFT code: both charges' relaxations, the points of both curves, and the searches for lower electronic states (160 atoms): 182 s on one H200.", "HSE06 relaxation of the perfect supercell, and band edges in the primitive cell, in our DFT code (160 atoms): 12 s on one H200.", "HSE06 electron–phonon couplings with the band edges in our DFT code (160 atoms): 98 s on one H100.", "DD-r²SCAN in our DFT code: both charges' relaxations, the points of both curves, and the searches for lower electronic states (160 atoms): 204 s on one H200.", "DD-r²SCAN relaxation of the perfect supercell, and band edges in the primitive cell, in our DFT code (160 atoms): 15 s on one H100.", "HISS in our DFT code: both charges' relaxations, the points of both curves, and the searches for lower electronic states (160 atoms): 204 s on one H200.", "HISS relaxation of the perfect supercell, and band edges in the primitive cell, in our DFT code (160 atoms): 33 s on one H200.", "r²SCAN in our DFT code: both charges' relaxations, the points of both curves, and the searches for lower electronic states (160 atoms): 571 s on 32 vCPUs (AMD EPYC).", "r²SCAN relaxation of the perfect supercell, and band edges in the primitive cell, in our DFT code (160 atoms): 17 s on 32 vCPUs (AMD EPYC)."]}